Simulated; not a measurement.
{"formula": "Mg3Ag6Ga2", "space_group": "C2/m", "property": "Bader charges", "method": {"name": "r²SCAN, with Bader's analysis of the density", "program": "our DFT code", "known_error": "In our tests on over 100 crystals, our DFT code's and VASP's mean charges of an element differed by 0.01 e in the median, and by about 0.3 e at most, in perchlorates, where our DFT code's match a calculation with all the electrons."}, "notes": ["Sites are numbered by element in the order of the structure's list, and are given only where an element's atoms differ by 0.05 e or more.", "A Bader charge is not an oxidation state: in a salt it's usually smaller, and in an alloy it also counts how the atoms share the space.", "Our own script averages the atoms' charges, and gives any maximum of the density on a bond between two like atoms of a non-metal or metalloid to those atoms.", "Electrons between the atoms, as in an electride, count as an atom's unless the density has a maximum there."], "values": {"mean_charges_e": {"Mg": 1.53, "Ag": -0.68, "Ga": -0.25}, "charges_of_unlike_sites_e": {"Ag1": -0.77, "Ag2": -0.64}, "mean_basin_volumes_Å3": {"Mg": 6.6, "Ag": 23.1, "Ga": 20.2}}, "structure": {"cell": {"a": 5.616, "b": 8.51, "c": 8.665, "beta": 106.21}, "sites": [["Mg", "2a", 0, 0, 0], ["Mg", "4i", 0.2698, 0, 0.3561], ["Ag", "4h", 0, 0.2086, 0.5], ["Ag", "8j", 0.0791, 0.2753, 0.8436], ["Ga", "4i", 0.2588, 0, 0.7305]], "relaxed_in": "r²SCAN", "starting_structure": "a calculated one from the Alexandria database"}, "ground_state": {"method": "r²SCAN", "program": "our DFT code", "energy_above_hull_meV_per_atom": 70, "magnetic_order": "none"}, "run_times": {"this_property": ["Our DFT code, r²SCAN single point with Bader charges (11 atoms, 432 k-points): 9 s on 16 vCPUs (AMD EPYC)."]}}